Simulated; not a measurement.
{"formula": "TlPdI2Br6", "space_group": "P1", "property": "altermagnetism and spin splitting", "method": {"name": "r²SCAN+rVV10", "program": "dft", "known_error": "Its classing of a given order agreed with a second analysis for all 137 antiferromagnets in our tests, so it is as sure as the calculated order and structure."}, "notes": ["These values belong to the calculated collinear order, which may well not be the real one, and another order would have others.", "The values leave out spin–orbit coupling.", "The remaining notes are on the crystal's structure and ground state.", "Without a U, the gap in r²SCAN+rVV10 of a compound with moments on an open d shell can be several times too narrow.", "r²SCAN+rVV10 can choose the wrong magnetic order, or give one to a crystal that really has none."], "caution": "The crystal's structure or ground state is in some doubt; see the notes after the results.", "structure": {"cell": {"a": 7.328, "b": 7.034, "c": 8.597, "alpha": 67.17, "beta": 63.16, "gamma": 71.27}, "sites": [["Tl", "1a", 0, 0, 0], ["Pd", "1a", 0.4794, 0.6222, 0.338], ["I", "1a", 0.2915, 0.4897, 0.9843], ["I", "1a", 0.6987, 0.0183, 0.714], ["Br", "1a", 0.2191, 0.9317, 0.2641], ["Br", "1a", 0.2215, 0.5462, 0.6869], ["Br", "1a", 0.2979, 0.3874, 0.3255], ["Br", "1a", 0.6536, 0.8403, 0.3731], ["Br", "1a", 0.7263, 0.6734, 0.9914], ["Br", "1a", 0.7659, 0.3192, 0.3864]], "relaxed_in": "r²SCAN+rVV10", "starting_structure": "a calculated one from the Alexandria database"}, "values": {"is_altermagnet": false, "largest_spin_moment_within_a_sphere_μB": 0.38}, "ground_state": {"method": "r²SCAN+rVV10", "program": "dft", "energy_above_hull_meV_per_atom": 97, "magnetic_order": "antiferromagnetic"}, "notes_on_the_results": {"notes": ["In the calculated order, spins are opposed in all of the Pd–Pd pairs at 7.03 Å and in all at 7.33 Å. The real crystal's pattern can be another.", "It isn't an altermagnet, since a translation takes one spin's atoms to the other's, which makes the two spins' bands the same at every k-point. None of the orders that were searched is one.", "The remaining notes are on the crystal's structure and ground state.", "The crystal's relaxation moved far from the starting structure."]}}